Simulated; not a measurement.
{"formula": "Ca2Cu3AgGa4", "space_group": "P-4m2", "property": "orbital make-up of the electronic states", "method": {"name": "r²SCAN, with Löwdin's projections of the states", "program": "our DFT code", "known_error": "In our tests on 61 crystals, our DFT code and VASP agreed within 0.05 eV on a centre and 1 point on a share nine times in ten, but another choice of orbitals often changes a share by 10 to 60% of itself, and typically moves a centre by 0.1 eV, or by 0.3 for an early metal's d and 0.7 for a metal's p."}, "notes": ["Our DFT code projects the states on free atoms' orbitals, made orthogonal by Löwdin's method, and our own script averages over energy, so counts and shares are approximate.", "A shell's centre is the mean energy of the middle 80% of its filled states, over all its element's atoms, and its marks are the means around their 10% and 90% points. Its count includes its share of the bonds, so a formally empty shell has one too.", "Energies are from the Fermi level, and states are counted down to −12 eV, or −17 for Ga 4s and Ga 4p. A shell may have gaps between its marks, so its centre is a mean and needn't be a level. Weight in a distant band can pull a mark far out, and the centre too.", "Densities of states are of both spins, and are converged to about 5%, except beside narrow peaks and in dips. Those at the Fermi level are averaged over about 0.1 eV, so beside a steep edge they take in its tail.", "The rest of the states lies in shells that aren't named, such as most elements' outer s, or in no orbital, as between the atoms. Most metals' empty p shells aren't projected on, so their neighbours' counts and shares take in part of that weight.", "The empty d shell of Ca is projected on for the shares, and not for the counts.", "The d shell of Ca is wide enough to take in part of the neighbours' states, so its weight at the Fermi level can be too high."], "structure": {"cell": {"a": 4.121, "c": 10.633}, "sites": [["Ca", "2g", 0, 0.5, 0.2576], ["Cu", "1a", 0, 0, 0], ["Cu", "2g", 0, 0.5, 0.6295], ["Ag", "1b", 0.5, 0.5, 0], ["Ga", "1c", 0.5, 0.5, 0.5], ["Ga", "1d", 0, 0, 0.5], ["Ga", "2g", 0, 0.5, 0.8567]], "relaxed_in": "r²SCAN", "starting_structure": "a calculated one from the Alexandria database"}, "values": {"filled_shells": {"Cu 3d": {"electrons_per_atom": 9.7, "centre_eV": -3.29, "lower_mark_eV": -4.0, "upper_mark_eV": -2.5}, "Ag 4d": {"electrons_per_atom": 9.7, "centre_eV": -5.46, "lower_mark_eV": -6.3, "upper_mark_eV": -4.2}, "Ga 4s": {"electrons_per_atom": 1.4, "centre_eV": -6.35, "lower_mark_eV": -8.8, "upper_mark_eV": -1.7}, "Ga 4p": {"electrons_per_atom": 2.7, "centre_eV": -2.63, "lower_mark_eV": -6.5, "upper_mark_eV": -0.4}}, "states_at_the_fermi_level_per_eV_per_atom": 0.45, "mean_states_per_eV_per_atom_in_ranges_from_the_fermi_level": {"−1.5 to 0 eV": 0.43, "−0.3 to 0 eV": 0.42, "0 to 0.3 eV": 0.45, "0 to 1.5 eV": 0.36}, "shares_at_the_fermi_level_percent": {"Ga 4p": 55, "Ca 3d": 20, "Cu 3d": 8, "Ga 4s": 5, "Ag 4d": 2, "the rest": 10}, "states_at_the_fermi_level_per_eV_per_atom_of_its_element": {"Ca 3d": 0.45, "Cu 3d": 0.12, "Ag 4d": 0.089, "Ga 4s": 0.054, "Ga 4p": 0.62}}, "ground_state": {"method": "r²SCAN", "program": "our DFT code", "energy_above_hull_meV_per_atom": 46, "magnetic_order": "none"}, "notes_on_the_results": {"notes": ["Within 1.5 eV of the Fermi level the density of states, per eV and atom and averaged over about 0.1 eV, is highest (0.51) at −0.60 eV. Within 1.5 eV of the Fermi level it is lowest (0.28) at +1.20 eV."]}, "run_times": {"this_property": ["Our DFT code, r²SCAN single point with density of states, 2 runs (10 atoms, 324 k-points, 1,792-point k-mesh for the density of states): 30 to 42 s each on 16 vCPUs (AMD EPYC).", "Of these, the runs added for the analysis of the shells (methods run: r²SCAN) used 8.0 vCPU-minutes.", "Of these, the runs added for the analysis of the Fermi level (methods run: r²SCAN) used 11 vCPU-minutes.", "A calculation may also rest on runs that weren't added for it."]}}